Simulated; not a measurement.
{"formula": "CoSbS", "space_group": "Pbca", "property": "point defect", "of": {"defect": "P on S's site"}, "method": {"name": "r²SCAN supercell at one k-point, searched from several starting structures in PBEsol, corrected for its size, and set against HSE06's band edges", "program": "VASP 6.6.1, with our DFT code for the band edges and the permittivity, and pydefect 0.10.1 for the correction", "known_error": "Twenty-four acceptors' levels were 0.26 eV from measured ones on average, and mostly too deep; formation energies were 0.5 eV off for Schottky and Frenkel pairs, nearly all in halides, and a like calculation of neutral oxygen vacancies was 0.8 eV off."}, "notes": ["Charges from +1 to −1 were calculated, in a supercell of 96 atoms whose images lie 11.8 Å apart. There, at one mean-value k-point, away from Γ, VASP relaxed eight defect structures with PBEsol, and then, with r²SCAN, the best at each charge that the defect held. A relaxation stops, often at its first step in the second functional, once it is predicted to gain under 4 meV more in the first or 8 meV in the second, and that gain is counted. One that runs out of steps may have up to 50 meV left. The size correction (after Kumagai and Oba) uses a static permittivity of 25 to 29 by axis.", "This method can miss carriers that trap themselves on low-spin Co in its oxides, so it may miss one on Co here, and a shallow level may in truth be deep.", "Only the nearest neighbours are listed, so longer bonds may be left out. HSE06 may make the gap of a non-magnetic compound of Co far too wide, as it does pyrite's by over 1 eV, so levels may lie nearer one edge or both than is given. The edges' error also passes into the formation energies of charged states, and of those with a shallow or localised carrier."], "caution": "Some of these results are doubtful; see the notes after them.", "structure": {"cell": {"a": 5.845, "b": 5.924, "c": 11.669}, "sites": [["Co", "8c", 0.0152, 0.1801, 0.1401], ["Sb", "8c", 0.1297, 0.1916, 0.9305], ["S", "8c", 0.1254, 0.5563, 0.1859]], "relaxed_in": "r²SCAN", "starting_structure": "a calculated one from the Materials Project"}, "values": {"host_band_gap_eV": 1.0, "stable_charges": [0, -1], "transition_levels": [{"charges": "0/-1", "above_valence_band_eV": 0.01, "below_conduction_band_eV": 0.99, "kind": "shallow acceptor"}], "formation_energy_with_fermi_level_at_valence_band_top_eV": {"0": 1.29, "-1": 1.3}, "formation_energy_with_fermi_level_in_mid_gap_eV": 0.8, "growth_for_these_energies": {"favours_the_defect": "most", "chemical_potentials_from_elements_at_0_K_eV": {"P": -0.74, "S": -0.52}, "in_equilibrium_with": ["the phases into which the crystal would decompose, in its place", "elemental Sb", "solid Co₃S₄ from the Materials Project", "solid CoSb₃ from the Materials Project", "solid CoPS (structure by analogy)"]}}, "ground_state": {"method": "r²SCAN", "program": "our DFT code", "energy_above_hull_meV_per_atom": 50, "magnetic_order": "none"}, "notes_on_the_results": {"notes": ["Aligned by the mean electrostatic potential, HSE06's valence-band top lies 0.30 eV below r²SCAN's, and its conduction-band bottom 0.22 eV above r²SCAN's, whose gap is 0.48 eV with the supercell's settings. These values leave out spin–orbit coupling, which hardly changes the ground state's gap. Unless it is said below, a deep level stays put while those edges move, so its depth changes by that edge's shift.", "The level (0/−1) is shallow: no deeper state of its hole was found by a search that began in PBEsol, and a hydrogen-like model with a calculated band mass of 0.49 free-electron masses binds it by under 0.01 eV.", "At a charge of −1, it has 3 Co at 2.29 to 2.34 Å and 1 Sb at 2.51 Å, where S had 3 Co at 2.29 to 2.38 Å and 1 Sb at 2.51 Å.", "These energies put the crystal 43 meV per atom above its competing phases of other formulas, so it is taken as level with them, which narrows the chemical potentials' range or fixes them.", "The remaining notes are on the crystal's structure and ground state.", "The crystal lies 50 meV per atom above another structure of this formula, a measured one (COD 9004094) in space group Pbca too but with its atoms arranged differently.", "In r²SCAN, a gap as narrow as this crystal's is often half the real one, or less."]}, "run_times": {"this_property": ["Our DFT code, r²SCAN single point (24 atoms, 24 k-points): 30 s on 4 vCPUs (Intel Xeon).", "Our DFT code, HSE06 single point with band energies (24 atoms, 75 k-points, bands at 8 k-points): 9.8 min on 32 vCPUs (Intel Xeon).", "Our DFT code, HSE06 single point (24 atoms, 75 k-points): 4.2 min on 32 vCPUs (Intel Xeon).", "Our DFT code, r²SCAN single point with band energies (24 atoms, 75 k-points, bands at 4 k-points): 44 s on 4 vCPUs (Intel Xeon).", "Our DFT code, r²SCAN DFPT Γ-point phonons, permittivity and Born charges with their ground state (24 atoms, 100 k-points, further k-points of its own for the field's response): 8.1 min on 16 vCPUs (Intel Xeon).", "pydefect, finite-size charge corrections, 7 runs: 2 to 3 s each on 4 vCPUs (AMD EPYC), summing to 15 s.", "Its runs, timed or not, include those on the perfect crystal, and any on an element, but not those behind its hull of competing phases."]}}